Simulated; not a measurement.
{"fragment": "Ti", "formula": "Ti", "face": "TiSi(210)", "about": "Part of a network of reactions for the thermal atomic layer deposition of TiSi on itself. The slab was cut from the crystal at rev-vdW-DF2's lattice (a = 6.520, b = 3.632, c = 4.994 Å), and is 8.2 Å thick, with its lowest 56% of atoms held and Si outermost. In rev-vdW-DF2 it had the lowest surface energy of 38 endings of 9 low-index faces that aren't polar, each in its smallest cell, at chemical potentials midway between those of the film's equilibria with its two neighbouring solids. In rev-vdW-DF2's tests of this slab with Cl, CO and an adatom, a finer k-mesh than the energies' moved an energy of adsorption by up to 0.005 eV (0.3%), a wider cell (where the site was the same) by 0.006 eV (0.4%), and more held layers by 0.03 eV (1.6%), where the percentages are of those energies' mean size.", "method": "Plane-wave PAW DFT. rev-vdW-DF2 made the structures and vibrations, from starts that learned potentials proposed, and r²SCAN+rVV10, optB88-vdW and RPBE are single points on those structures. optB88-vdW is close kin to rev-vdW-DF2, so their agreement shows little, and RPBE has no dispersion, so it binds large fragments too weakly. A star marks what is adsorbed. Each fragment is alone in its cell on a clean face, where a film that grows is crowded and rough. Energies are electronic, with no zero-point energy unless they say so. The slab is Ti32Si32, with its lowest 36 atoms held, in a cell of 0.97 nm² by 22.5 Å, with a dipole correction. Its k-mesh is 2×2 shifted for structures and 3×3 shifted for energies, which are extrapolated from a Gaussian smearing of 0.2 eV. Each energy had a search for lower electronic states. rev-vdW-DF2's also tested for a magnet, and the other methods have spin only where it found one. Free molecules and solids were relaxed in rev-vdW-DF2 too, in cells and meshes of their own, and each method has one cutoff for them and the slab. Atoms count as bonded within 1.22 times the sum of their covalent radii plus 0.1 Å, and hollows of different stacking aren't told apart. Wavenumbers are with the slab held still, so by the reduced mass the stretch of a bond to one of its atoms is too low, by up to about half where that atom is much the lighter.", "search": "The learned potential PET-MAD relaxed 32 starts, which were made by docking it at random sites. Another learned potential relaxed 48 more starts. DFT relaxed 2 of the proposed structures.", "known_errors": ["Against 9 binding energies of H, O and small molecules on Ru, Rh and Ir, derived from measurements, the mean absolute error was 0.33 eV (29% of the mean size) in rev-vdW-DF2, 0.49 (43%) in r²SCAN+rVV10, 0.33 (29%) in optB88-vdW and 0.29 (25%) in RPBE. In rev-vdW-DF2, all of them were too strong. RPBE's error is mostly that of NH₃ and two alkanes, which it binds too weakly or not at all. In rev-vdW-DF2, 7 differences between them of over 0.2 eV (0.61 on average) were 25% off, and 100% had the right sign. So rev-vdW-DF2 missed our pass mark (0.2 eV and 25%, with differences under 50% off and 85% right in sign). Trends between faces are barely tested. No measured case had a halogen, a precursor or a large ligand, or was on Mo or a compound.", "A random 75 early fragments were searched again, about three times as hard and from another seed. In rev-vdW-DF2 that found a state over 0.1 eV lower (3% of a mean formation energy) in 6 of them, by at most 0.8 eV. The larger ones among them had had about 50 to 65 starts on PET-MAD, where later ones have 112."], "formation_energy_eV": {"reaction": "Ti(solid) → Ti*", "rev-vdW-DF2": 1.12, "r²SCAN+rVV10": 0.99, "optB88-vdW": 1.12, "RPBE": 1.08, "range": "0.13 eV, 12% of their mean size (0.13 eV without RPBE)", "signs": "agree"}, "in_rev-vdW-DF2": {"bonded": "Ti to 3 Si and 2 Ti", "bonds_to_the_slab_Å": {"Ti1–Si(s)": [2.51, 2.82, 3.08], "Ti1–Ti(s)": [2.58, 2.64]}, "bader_charge_e": 0.67, "work_function_eV": {"clean": 4.59, "with_it": 3.89}, "d_band_centre_of_the_bonded_atoms_when_clean_eV": 1.05, "moment_of_the_cell_μB": 1.52, "largest_move_of_a_slab_atom_Å": 0.23, "wavenumbers_cm-1": "94 106 241", "poses_and_their_eV_above_it_on_the_structures_mesh": [["Ti to 3 Si and 2 Ti", 0.0], ["Ti to 3 Si and 2 Ti", 0.06]], "structure_Å": "Ti1 0.00 0.00 1.23; Si(s) -1.35 0.15 -0.88; Ti(s) 0.96 1.32 -0.84; Ti(s) 0.40 -1.87 -0.49; Si(s) -2.15 -1.89 0.11; Si(s) 2.51 -0.57 0.06"}, "run_times": ["a search for a fragment's poses with the learned potential PET-MAD (65 atoms): 57 s on 16 vCPUs (AMD EPYC).", "relaxations with a learned potential, and not DFT (65 atoms): 6 s on one shared H100.", "rev-vdW-DF2 relaxation of a slab, 3 runs (64 to 65 atoms): 52 to 188 s each on 16 vCPUs (Intel Xeon).", "rev-vdW-DF2 single point on a slab, with a search for lower electronic states, 3 runs (64 to 65 atoms): 15 to 281 s each on 16 vCPUs (AMD EPYC, Intel Xeon).", "r²SCAN+rVV10 single point on a slab, with a search for lower electronic states, 2 runs (64 to 65 atoms): 273 to 469 s each on 16 vCPUs (Intel Xeon).", "optB88-vdW single point on a slab, with a search for lower electronic states, 2 runs (64 to 65 atoms): 37 to 370 s each on 16 vCPUs (Intel Xeon).", "RPBE single point on a slab, with a search for lower electronic states, 2 runs (64 to 65 atoms): 58 to 241 s each on 16 vCPUs (Intel Xeon).", "rev-vdW-DF2 force constants of an adsorbate by finite differences in the DFT code (65 atoms): 184 s on 16 vCPUs (Intel Xeon)."]}